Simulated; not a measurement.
{"formula": "Na2BaMnCl8", "space_group": "P2/m", "property": "magnetic ground state among collinear orders", "method": {"name": "r²SCAN+U+rVV10 (U = 1.7 eV on Mn)", "program": "dft", "known_error": "On oxides and halides with a U in our tests, it told rightly whether a magnet has a net moment or is an antiferromagnet in 158 of 184, missed measured ordered moments by 0.3 μB on average, and gave an order to 10 of 11 that really have none. Its competing phases and elements may have used any of our builds. Put on one zero, their energies agreed within 0.13 meV per atom in nine of ten, but about one magnetic run in fifty ended in another state."}, "notes": ["The moments are spins alone, and a site's is that within a sphere whose radius is about 0.4 of its atom's shortest bond.", "A label such as Cl2 counts that element's sites, in the structure's order.", "In our tests on five chlorides and bromides, the gap in r²SCAN with a U was up to 1.5 eV too narrow."], "caution": "Some of these results are doubtful; see the notes after them.", "values": {"magnetic_order": "antiferromagnetic", "kind_of_order_is_decided_in_this_method": false, "net_moment_μB_per_formula_unit": 0.0, "site_moments_μB": {"Mn": [3.19, -3.19], "Cl2": [0.05, -0.05], "Cl3": [0.06, -0.06]}, "list_of_orders": [{"order": "the ground state's order (spins opposed in none of the Mn–Mn pairs at 5.65 Å, all at 6.69 Å and none at 8.61 Å)", "energy_meV_per_magnetic_atom": -0.5}, {"order": "spins opposed in none of the Mn–Mn pairs at 5.65 Å, all at 6.69 Å and all at 8.61 Å", "energy_meV_per_magnetic_atom": -0.4}, {"order": "parallel spins", "energy_meV_per_magnetic_atom": 0}, {"order": "spins opposed in none of the Mn–Mn pairs at 5.65 Å, none at 6.69 Å and all at 8.61 Å", "energy_meV_per_magnetic_atom": 0.1}, {"order": "spins opposed in all of the Mn–Mn pairs at 5.65 Å, none at 6.69 Å and all at 8.61 Å", "energy_meV_per_magnetic_atom": 1.7}]}, "structure": {"cell": {"a": 5.649, "b": 8.613, "c": 6.686, "beta": 113.01}, "sites": [["Na", "2i", 0, 0.2535, 0], ["Ba", "1c", 0, 0, 0.5], ["Mn", "1f", 0, 0.5, 0.5], ["Cl", "2m", 0.3086, 0, 0.2047], ["Cl", "2n", 0.2242, 0.5, 0.2833], ["Cl", "4o", 0.2615, 0.3096, 0.7208]], "relaxed_in": "r²SCAN+U+rVV10 (U = 1.7 eV on Mn)", "starting_structure": "a calculated one from the Alexandria database"}, "ground_state": {"method": "r²SCAN+U+rVV10", "program": "dft", "energy_above_hull_meV_per_atom": 82}, "notes_on_the_results": {"notes": ["By their coarse meshes of k-points, the list's energies can be several meV off.", "The crystal's strongest bonds, judged by their lengths, formed layers before its relaxation, and now form a three-dimensional network.", "The magnetic order is undecided, since the lowest states are too close to rank with confidence. One of them has a net moment of 3.0 μB per formula unit, and the values are for another. Spins are parallel out to 5.65 Å, and opposed in all of the Mn–Mn pairs at 6.69 Å and in all at 6.86 Å. The spins form alternating (001) layers, 6.2 Å apart.", "This is the lowest state found from eight collinear starts. The list's distances and energies, per Mn, are from rougher runs with fewer k-points, on the structure relaxed from parallel spins. With the full k-points, and relaxed only where that promised a gain, this state lies 0.5 meV per Mn below parallel spins. Relaxing this order promised next to no gain, so its structure is the one to which the parallel start relaxed. The gap depends on the order: in r²SCAN+U+rVV10 and on the same k-points, another state, with a net moment of 3.0 μB per formula unit, has a gap that is 0.13 eV narrower. The list leaves out further states, from +1.8 up."]}}